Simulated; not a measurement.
{"property": "core-level binding energies and their shifts (XPS)", "surface": "amorphous Al₂O₃ with 7.2 F per nm²", "species": "RuO4 (ruthenium tetroxide), adsorbed whole. 1 of its O is bonded to 1 Al of the surface.", "structure_from": "r²SCAN+rVV10 in our DFT code relaxed it, after a search with a learned potential. It's the lowest structure found in which the adsorbate stays whole, and its reactions, which may lead lower, weren't searched for. In that functional it lies at -0.94 eV from the clean slab and the free adsorbate.", "series": ["Core levels after adsorption of compounds of Ru on amorphous Al₂O₃ with 7.2 F per nm², changing the ligands"], "slab": "The slab was cut from a glass that the learned potential PET-MAD-S 1.6 quenched from the melt, and that r²SCAN+rVV10 relaxed to zero stress. Its lower part is held, and carries three split water molecules. That potential placed the water, and annealed the slab, and r²SCAN+rVV10 then chose among several forms. The top's F atoms took the places of the hydroxyls from four split water molecules. Here its cell has 36 Al, 57 O, 8 F, 6 H and Ru in all, on 1.11 nm², which makes 0.90 of the added species per nm². This is one patch of 1.1 nm² of one glass, whose sites differ from each other and from other patches'. The clean face is metastable, as a rearranged form of a slab of 103 atoms lies about 1.2 eV lower in r²SCAN+rVV10.", "definition": "A binding energy is the energy that takes one electron out of that atom's core shell, with the other electrons relaxed and the nuclei held, as in the main line of an X-ray photoelectron spectrum (XPS). It counts from the clean face's vacuum level, with the substrate's own lines held where they are on the clean face, as spectra are aligned in practice. A measured spectrum counts from the sample's Fermi level, and so lies several eV lower, so it's the distances between the lines here, the substrate's included, that compare with one. A shift is this line less the other, so that a positive one is a higher binding energy. Its initial-state part is the change in the depth of the shell's Kohn–Sham level without a hole, and its final-state part is the rest, which is negative where the hole is better screened. Satellites, multiplets and vibrations are left out.", "method": "Plane-wave PAW DFT in VASP 6.6.1, in r²SCAN, HSE06 and PBEsol, all on that one structure, with a cutoff of 450 eV, real-space projectors, Gaussian smearing of 0.05 eV, the Γ point, and the Coulomb kernel cut off across the vacuum. The PAW files are Al_GW, O, F, H and Ru. Each energy is the difference of two self-consistent total energies, with and without the hole (ΔSCF). The hole is spherical and has no spin, and the rest of the core is frozen. The runs have no spin. The electron leaves the slab. Our own classical correction turns the thin slab, with a hole in every cell, into a thick solid with one hole. It treats the hole as a charge in a layered dielectric (after Komsa and Pasquarello, Phys. Rev. Lett. 110, 095505, 2013), whose permittivity is the slab's own answer to a field in r²SCAN. With a hole the bands' fillings are held, with few or no empty bands, so VASP's warnings of too few bands and of their order are expected. The energy is minimised until a step gains under 3 meV, or for at most 16 steps (twice, if those still gain over 30), in PBEsol from the ground state's orbitals, and then in each other functional from the last one's. That aims at the state which grows out of the ground state, though where the hole pulls an empty level down, electrons can drift into it. Charges are Bader's, from critic2, and count the hole's own. They're only a rough guide to a shift, since a hole makes its atom's basin swell, and the border between two atoms of one element moves easily. So a species' gain of Bader electrons overstates what the hole draws from the slab, most of all where its atom is bonded to the surface. A bond here is a distance within about 0.4 Å of the sum of two covalent radii.", "scale": "The calculation gives only differences, so each functional is made to match one measured line of each element, which no shift depends on: Ru 3d5/2 at 280 eV from the Fermi level in ruthenium (as given by the X-Ray Data Booklet), with HSE06 made to match r²SCAN on RuCp2 gas instead; O 1s at 539.9 eV in H2O gas (as given by Ozaki et al., 2016); Al 2p3/2 at 72.7 eV from the Fermi level in aluminium (as given by Preobrajenski et al., 2021), with HSE06 made to match r²SCAN on AlCl3 gas instead. ", "known_errors": "Our lab check was on OH, water and small molecules on oxides, half of them on TiO₂. r²SCAN missed 14 measured shifts between two lines of one element in one sample by 0.30 eV on average, or 11% of their mean size (HSE06 by 0.31 eV and PBEsol by 0.29 eV), and by 1.1 at most, and had the right sign in 14 of the 14 of 0.2 eV or more. It missed 4 distances between lines of unlike elements by 0.34 eV on average, or 0.16% (HSE06 by 0.26 eV and PBEsol by 0.53 eV), and by 0.5 at most. That met our own marks. It had no case like this one, with such a species on this sort of substrate, so these values' errors may be larger. A transition metal's own line in a compound is less sure: r²SCAN missed 6 measured shifts of Ti, Cr, Fe and Co between gases by 0.45 eV on average, or 18% (HSE06 by 0.30 eV). The scale of Ru and Al is set in a metallic crystal, and carries over to other materials less well. On such scales r²SCAN's binding energies of gases were off from measurements by -0.1 to +0.1 eV for Sn, -1.2 to -0.3 eV for Ti, -1.1 to -0.3 eV for Cr, +0.3 to +0.4 eV for Fe and +0.2 to +0.9 eV for Co (at most 0.3%), and no other element was tested. A distance between such a line and another element's has that error too, and shifts between like compounds should be surer. On the molecules by which we chose the PAW files, r²SCAN's shifts differed on average from those of all-electron PySCF, whose whole core relaxes, by 0.34 eV for Ru (5%; 3 molecules; 0.07 eV in the final-state part alone), 0.03 eV for O (2%; 8 molecules; 0.05 eV in the final-state part alone) and 0.15 eV for Al (6%; 6 molecules; 0.09 eV in the final-state part alone). In tests on a few insulators and semiconductors, a line moved by 0.03 eV on average and 0.16 at most with the holes twice as far apart, at the same coverage (21 holes, in PBEsol); by 0.03 eV on average and 0.10 at most with a thicker slab (9 holes, in PBEsol); by 0.01 eV on average and 0.08 at most with a finer k-mesh (15 holes, in PBEsol); by 0.03 eV on average and 0.13 at most with a cutoff of 600 eV and exact projectors (9 holes, in r²SCAN). Between our thin slabs of one compound, the distance of the substrate's own lines from each other varies by up to about 0.4 eV (0.7 in SrTiO₃). No shift of a surface species from a free molecule was checked against measurements, and such a one also has the error of the face's vacuum level. The lines are for this coverage, and include the field of the species in the other cells. In three PBEsol tests outside metals, a quarter of the coverage moved a line by 0.14 to 0.37 eV, or 14 to 27% of the species' change to the vacuum level. A line also depends on its structure: bonds 0.02 Å shorter moved one molecule's Hf 4f by 0.22 eV.", "substrate": {"about": "Its own lines are of a hole on one atom near the clean slab's middle, which is only 5 Å under its outermost atoms, moved by their initial-state shifts to the mean of that element's atoms there.", "binding_energy_eV": {"Al 2p3/2": {"r²SCAN": 81.18, "HSE06": 81.2, "PBEsol": 80.92}, "O 1s": {"r²SCAN": 537.72, "HSE06": 537.72, "PBEsol": 537.74}}, "standard_deviation_of_those_atoms'_levels_in_r²SCAN_eV": {"Al": 0.41, "O": 0.36}, "electronic_permittivity_in_the_slab's_middle_in_r²SCAN": 2.8, "change_of_the_vacuum_level_from_the_clean_face's_in_r²SCAN_eV": -0.74}, "lines": [{"line": "Ru 3d5/2", "atom": "Ru1", "which_is": "Ru in RuO4, bonded to 4 O", "atoms_like_it_with_itself": 1, "bond_lengths_ang": {"O": [1.67, 1.67, 1.67, 1.73]}, "height_over_the_clean_face's_outermost_heavy_atom_ang": 1.1, "binding_energy_eV": {"r²SCAN": null, "HSE06": null, "PBEsol": null}}, {"line": "O 1s", "atom": "O2", "which_is": "O in RuO4, bonded to Ru, and to Al of the surface", "atoms_like_it_with_itself": 1, "bond_lengths_ang": {"Ru": [1.73], "surface Al": [1.98]}, "height_over_the_clean_face's_outermost_heavy_atom_ang": 0.1, "rerun": "So r²SCAN and HSE06 were run again from r²SCAN's own ground state, which stops sooner, with less of that transfer, and those are the values here. Where a transfer is real, the first value may be the better one. PBEsol's correction for the images takes the new dipole too. At first r²SCAN gave 538.65 eV.", "doubt": "Its energy was slow to settle, probably as electrons drifted into a level that the hole pulls down. So every functional's value may include some or all of that transfer, and a measured line may be split, or lie higher. ", "binding_energy_eV": {"r²SCAN": 539.07, "HSE06": 539.09, "PBEsol": 539.06}, "shifts": [{"from": "the substrate's own line", "eV": {"r²SCAN": 1.35, "HSE06": 1.37, "PBEsol": 1.32}, "initial-state_part_in_r²SCAN_eV": 2.68, "final-state_part_in_r²SCAN_eV": -1.33}, {"from": "free RuO4's O bonded to Ru", "eV": {"r²SCAN": -0.24, "HSE06": -0.29, "PBEsol": -0.35}, "initial-state_part_in_r²SCAN_eV": 1.19, "final-state_part_in_r²SCAN_eV": -1.43}], "in_r²SCAN": {"bader_charge_without_and_with_the_hole_e": [-0.81, -0.57], "species'_gain_of_bader_electrons_with_the_hole": 0.49, "correction_for_the_hole's_images_already_included_eV": 2.85}}, {"line": "O 1s", "atom": "O3", "which_is": "O in RuO4, bonded to Ru", "atoms_like_it_with_itself": 3, "bond_lengths_ang": {"Ru": [1.67]}, "height_over_the_clean_face's_outermost_heavy_atom_ang": 1.6, "binding_energy_eV": {"r²SCAN": null, "HSE06": null, "PBEsol": null}, "in_r²SCAN": {"range_of_the_like_atoms'_initial-state_shifts_from_this_one_eV": [-0.05, 0.07]}}, {"line": "Al 2p3/2", "atom": "Al4", "which_is": "surface Al bonded to 4 O and F, and to O of the species", "atoms_like_it_with_itself": 1, "bond_lengths_ang": {"O": [1.83, 1.87, 1.92, 2.04], "F": [1.83], "species O": [1.98]}, "height_over_the_clean_face's_outermost_heavy_atom_ang": -1.8, "binding_energy_eV": {"r²SCAN": 81.85, "HSE06": 81.85, "PBEsol": 81.52}, "shifts": [{"from": "the substrate's own line", "eV": {"r²SCAN": 0.67, "HSE06": 0.65, "PBEsol": 0.6}, "initial-state_part_in_r²SCAN_eV": 0.63, "final-state_part_in_r²SCAN_eV": 0.04}], "in_r²SCAN": {"bader_charge_without_and_with_the_hole_e": [2.53, 2.99], "correction_for_the_hole's_images_already_included_eV": 2.78}}], "agreement_of_the_functionals": {"shifts_whose_sign_they_agree_on": 3, "shifts_whose_sign_they_disagree_on": 0, "their_mean_span": "0.08 eV, or 11% of the shifts' mean size"}, "clean_face's_top_atoms'_binding_energies_in_r²SCAN_eV": ["Al bonded to 2 F and 2 O, 1.0 Å deep: 81.18", "Al bonded to 2 F and 2 O, 2.4 Å deep: 81.94", "O bonded to 3 Al, 2.1 Å deep: 537.58", "O bonded to 3 Al, 2.3 Å deep: 538.76", "Al bonded to 2 F and 3 O, 1.5 Å deep: 81.08", "Al bonded to F and 4 O, 2.0 Å deep: 82.10", "Al bonded to 4 O and 2 F, 2.7 Å deep: 81.97", "Al bonded to 4 O, 2.9 Å deep: 80.53", "Al bonded to 4 O, 2.7 Å deep: 81.53"], "structure": {"about": "In Å, with z along the outward normal. The atoms with lines are numbered, and the rest of the species and the slab's nearest atoms follow.", "cell_ang": [[10.363, 0.0, 0.0], [-0.074, 10.699, 0.0], [0.0, 0.0, 24.0]], "atoms": ["Ru1 0.00 0.00 0.00", "O2 0.18 -1.37 -1.04", "O3 1.49 0.62 0.41", "Al4 0.72 -1.54 -2.94", "O -0.90 1.17 -0.79", "O -0.80 -0.49 1.39", "F 2.07 -0.43 -2.41", "O -0.78 -2.53 -3.28", "O 1.77 -3.09 -2.86", "O -0.46 -0.12 -3.46", "O 1.66 -1.27 -4.73", "Al -1.81 -1.23 -3.89", "F 1.32 2.69 -1.54", "Al 2.61 -2.90 -4.55", "Al 3.02 -0.22 -3.92", "Al -0.31 -4.01 -4.07", "Al 0.11 1.31 -4.32", "O 1.11 -3.94 -5.15", "O -0.35 2.82 -3.58", "F -3.52 2.12 -2.59", "O 3.97 -1.74 -3.79", "O 1.89 1.34 -4.33", "Al 2.46 -4.55 -2.12"]}, "run_times": ["the ground state of a slab in VASP, in PBEsol and then r²SCAN and then HSE06, with its answer to a field (108 atoms): 666 s on 16 vCPUs (AMD EPYC).", "a core hole of a slab in VASP, in PBEsol and then r²SCAN and then HSE06, 4 runs (108 atoms): 440 to 1,009 s each on 16 vCPUs (AMD EPYC).", "a core hole of a slab in VASP, in r²SCAN and then HSE06 (108 atoms): 931 s on 16 vCPUs (AMD EPYC)."]}